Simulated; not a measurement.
{"formula": "CoTiO3", "space_group": "R-3", "property": "refractive index and optical absorption", "method": {"name": "r²SCAN+U by independent particles, moved to HSE06's gap, without excitons, local fields, phonons or spin–orbit coupling", "program": "dft", "known_error": "We have no test on magnets, and in our tests on 54 other crystals with direct gaps over 1.2 eV, it missed the refractive index measured below the gap by 3% on average."}, "notes": ["In a magnet one shift for all transitions is crude, and those within an ion's own shell, which colour many such crystals, are missing.", "The onsets share the error of HSE06's gap. In our tests on 44 magnetic insulators of 3d metals, HSE06 missed the measured gap, mostly an edge of absorption, by 0.7 eV on average, and was usually too wide.", "The remaining notes are on the crystal's structure and ground state.", "In our tests on oxides, the gap in r²SCAN with a U missed measured ones by 0.5 eV on average, and was about as often too wide as too narrow.", "r²SCAN+U can choose the wrong magnetic order, or give one to a crystal that really has none."], "values": {"refractive_index_at_long_wavelengths": 2.28, "electronic_permittivity": 5.18, "refractive_index_at_589_nm": 2.37, "refractive_index_at_589_nm_by_polarisation": {"across c": 2.42, "along c": 2.27}, "birefringence_at_long_wavelengths": 0.133, "birefringence_at_589_nm": 0.149, "abbe_number": 18, "onset_of_direct_absorption_at_1_per_μm_eV": 3.74, "onset_above_band_gap_eV": 0.07, "onset_of_direct_absorption_at_10_per_μm_eV": 3.96, "direct_absorption_at_589_nm_per_μm": 0, "efficiency_of_an_ideal_solar_cell_0.5_μm_thick_by_direct_absorption_percent": 0.5}, "measured": ["The measured electronic permittivity is 4.08, along c, at room temperature, by far-infrared reflectivity, on a single crystal (Dubrovin et al., arXiv:2008.05237, 2020).", "The measured electronic permittivity is 5.18, in the basal plane, at room temperature, by far-infrared reflectivity, on a single crystal (Dubrovin et al., arXiv:2008.05237, 2020).", "Measured: electronic permittivity 5.18 (ilmenite, single crystal, in the basal plane, 300 K, far-infrared reflectivity fit).", "Measured: electronic permittivity 4.08 (ilmenite, single crystal, along c, 300 K, far-infrared reflectivity fit)."], "structure": {"cell": {"a": 5.08, "c": 13.897}, "sites": [["Co", "6c", 0, 0, 0.1432], ["Ti", "6c", 0, 0, 0.3546], ["O", "18f", 0.0183, 0.3719, 0.9208]], "relaxed_in": "r²SCAN+U (U = 2.3 eV on Co and 1.4 eV on Ti)", "starting_structure": "a measured one from the Crystallography Open Database"}, "ground_state": {"method": "r²SCAN+U", "program": "dft", "energy_above_hull_meV_per_atom": 0, "magnetic_order": "antiferromagnetic"}, "notes_on_the_results": {"notes": ["Every transition is moved up by 0.79 eV, which makes the least direct gap 3.69 eV, as in HSE06. The band gap in HSE06 is 3.67 eV, and without phonons nothing is absorbed between the two.", "The transition across r²SCAN+U's least direct gap is forbidden or nearly so: its Kane energy 2|p|²/m is under 0.01 eV. No transition at that point up to 3.0 eV higher has a mean Kane energy of 1 eV.", "Up to 11 eV, the mean ε₂, smoothed, has peaks of 5.1 at 4.7 eV, 4.9 at 5.2 eV, 6.8 at 7.3 eV and 7.1 at 8.3 eV."]}, "run_times": {"this_property": ["HSE06 single point (20 atoms, 32 k-points, spin-polarised): 78 s on 16 vCPUs (Intel Xeon).", "r²SCAN+U single point with independent-particle optics, 2 runs (20 atoms, 256 k-points, spin-polarised): 32 s (1 k-point for the optics, 69 empty bands) and 16 min (90 empty bands) on 16 vCPUs (AMD EPYC).", "Together these used 4.8 vCPU-hours."]}}